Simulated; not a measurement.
{"formula": "Rb5Np2O8(O2)2", "space_group": "C2/m", "property": "electric field gradients and quadrupole couplings", "method": {"name": "r²SCAN", "program": "dft", "known_error": "In our tests on 74 crystals, none a known magnet or with a U, 83 quadrupole couplings lay typically 10% from the measured ones, but small ones can be far off, and in four salts with nearly degenerate d orbitals Fe's Mössbauer splittings were mostly 1.6 to 3 times too large."}, "notes": ["The gradients are for atoms at rest. Vzz is the tensor's principal value of largest size. A coupling is the size of eQVzz/h, for the isotope's tabulated quadrupole moment Q (Stone, IAEA, INDC(NDS)-0833, 2021). A site's number counts its element's sites in the structure's order.", "Spin–orbit coupling is left out, which can move the gradients at and beside Np. In our tests it moved some heavy elements' by next to nothing, and Bi's in Bi₂Se₃ by over half.", "The gradients are those of the magnetic state, whose order, uneven filling of the orbitals or slight distortion can give a site a gradient or an asymmetry that the structure's symmetry forbids. Where it makes a site's atoms differ, the largest is given. An NQR line leaves out the hyperfine field of that order, which would split it.", "The remaining notes are on the crystal's structure and ground state.", "r²SCAN can give a metal moments that are too large, or that the real one lacks, and can choose the wrong order."], "caution": "Some of these results are doubtful; see the notes after them.", "values": {"sites": {"Rb1": {"Vzz_1e21_V_per_m2": 10.4, "asymmetry": 0.37, "Vzz_axis": "at 76° to its shortest bond (to O)", "isotope": "87Rb", "quadrupole_coupling_size_MHz": 33.6, "highest_NQR_line_MHz": 17.2}, "Rb2": {"Vzz_1e21_V_per_m2": 11.1, "asymmetry": 0.37, "Vzz_axis": "at 74° to its shortest bond (to O)", "isotope": "87Rb", "quadrupole_coupling_size_MHz": 35.9, "highest_NQR_line_MHz": 18.4}, "Rb3": {"Vzz_1e21_V_per_m2": 9.42, "asymmetry": 0.52, "Vzz_axis": "at 87° to its shortest bond (to O)", "isotope": "87Rb", "quadrupole_coupling_size_MHz": 30.4, "highest_NQR_line_MHz": 15.9}, "Np": {"Vzz_1e21_V_per_m2": null}, "O1": {"Vzz_1e21_V_per_m2": 25.5, "asymmetry": 0.68, "isotope": "17O", "quadrupole_coupling_size_MHz": 15.8, "highest_NQR_line_MHz": 4.41}, "O2": {"Vzz_1e21_V_per_m2": 27.2, "asymmetry": 0.32, "isotope": "17O", "quadrupole_coupling_size_MHz": 16.8, "highest_NQR_line_MHz": 4.96}, "O3": {"Vzz_1e21_V_per_m2": 3.64, "asymmetry": 0.54, "isotope": "17O", "quadrupole_coupling_size_MHz": 2.25, "highest_NQR_line_MHz": 0.642}, "O4": {"Vzz_1e21_V_per_m2": 5.05, "asymmetry": 0.87, "isotope": "17O", "quadrupole_coupling_size_MHz": 3.13, "highest_NQR_line_MHz": 0.846}}}, "structure": {"cell": {"a": 12.982, "b": 9.162, "c": 6.389, "beta": 98.41}, "sites": [["Rb", "2a", 0, 0, 0], ["Rb", "4i", 0.2427, 0, 0.4481], ["Rb", "4i", 0.3696, 0, 0.9771], ["Np", "4h", 0, 0.2518, 0.5], ["O", "4i", 0.0442, 0, 0.5777], ["O", "4i", 0.4702, 0, 0.5865], ["O", "8j", 0.0886, 0.2335, 0.2883], ["O", "8j", 0.1205, 0.2708, 0.7062]], "relaxed_in": "r²SCAN", "starting_structure": "a calculated one from the Alexandria database"}, "ground_state": {"method": "r²SCAN", "program": "dft", "energy_above_hull_meV_per_atom": 137, "magnetic_order": "ferromagnetic", "kind_of_order_is_decided_in_this_method": false}, "notes_on_the_results": {"notes": ["In 10²¹ V/m², Vzz comes out as +58.8 (asymmetry 0.28) at Np. That isn't given as a value, since the f shell may be partly filled, and this calculation can't be relied on for which of its orbitals are filled.", "At O1, O2, O3 and O4, a coarser mesh of k-points may change the gradient by up to a quarter, or by 0.04 × 10²¹ V/m² where it is small.", "Where the asymmetry is near 1, Vzz's sign and axis say little.", "The remaining notes are on the crystal's structure and ground state.", "The magnetic order is undecided, since a rougher run with opposed spins, which are slight within the atomic spheres, ended near or below parallel spins and wasn't followed up.", "The crystal's O₂ or O₃ groups have unpaired electrons, which r²SCAN spreads into a band. The superoxides of K, Rb and Cs are really insulators (Kováčik et al., 2012, arXiv:1206.1423), and this crystal may well be one too."]}, "run_times": {"this_property": ["r²SCAN single point with electric field gradients, 2 runs (19 atoms, spin-polarised): 73 s (256 k-points) and 99 s (512 k-points) on 16 vCPUs (Intel Xeon)."]}}